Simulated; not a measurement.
{"formula": "CdI2", "space_group": "R-3m", "property": "lattice thermal conductivity", "of": {"temperature_K": 300}, "method": {"name": "the phonons' Boltzmann equation with three-phonon, four-phonon and isotope scattering, and wave-like tunnelling between branches, on forces from r²SCAN+rVV10", "program": "The DFT code, phono3py 4.13 and FourPhonon 1.3, with our own scripts for the force constants", "known_error": "In our test of r²SCAN+rVV10 near 300 K on 14 crystals of layers or chains, and none of molecules, it was typically a factor of 1.4 from the measured value, and mostly too high."}, "notes": ["The conductivity is a mean over directions, for the perfect lattice as it is at 0 K, whether or not that survives to this temperature.", "The force constants were fitted to the forces in 100 randomly displaced supercells, with Born charges found by perturbation theory with r²SCAN.", "The strongest bonds set the cubic forces' share, which says little of a loosely held atom.", "The carriers' medians are weighted by the heat that each mode carries, and that of the free path needn't be the product of the other two. These medians follow whichever modes still carry the heat, so more scattering can raise them.", "Branches are counted from the lowest at each wavevector.", "The phonons' mesh has 1,089 wavevectors, and a listed mode's share of the heat is that of all its equivalent wavevectors together. The modes nearest Γ also stand for the longer waves that the mesh misses, so their shares, and those of the lowest frequencies, depend on the mesh.", "Tunnelling between branches is in the conductivity, and is left out of the shares of the heat and of the medians.", "An element's sites are numbered in the order in which the structure lists them.", "Wavevectors q are in the reciprocal axes of the conventional cell.", "The values leave out spin–orbit coupling.", "The remaining notes are on the crystal's structure and ground state.", "The gap of a halide in r²SCAN+rVV10 is typically 25 to 35% too narrow, by our tests.", "With spin–orbit coupling a gap in r²SCAN+rVV10 is usually too narrow, so it needn't be nearer the real one than the gap without."], "caution": "Some of these results are doubtful; see the notes after them.", "structure": {"cell": {"a": 4.246, "c": 62.05}, "sites": [["Cd", "3a", 0, 0, 0], ["Cd", "6c", 0, 0, 0.4444], ["I", "6c", 0, 0, 0.1388], ["I", "6c", 0, 0, 0.2499], ["I", "6c", 0, 0, 0.3611]], "relaxed_in": "r²SCAN+rVV10", "starting_structure": "a calculated one from the Materials Project"}, "values": {"conductivity_W_per_m_K": 0.95, "conductivity_by_axis_W_per_m_K": null, "isotopically_pure_conductivity_W_per_m_K": 0.95, "conductivity_in_100_nm_grains_W_per_m_K": 0.81, "frequency_below_which_heat_is_carried_in_100_nm_grains_cm-1": {"50%": 33, "90%": 67}, "percent_of_heat_by_the_lowest_three_branches_in_100_nm_grains": 28, "lattice_thermal_diffusivity_mm2_per_s": 0.83, "isochoric_heat_capacity_MJ_per_m3_K": 1.14, "heat_carriers": {"median_free_path_nm": 11, "median_speed_km_per_s": 1.3, "median_lifetime_ps": 5.9, "percent_of_heat_capacity_that_carries_half_the_heat": 2.8}, "frequency_below_which_heat_is_carried_cm-1": {"50%": 27, "90%": 62}, "percent_of_heat_by_frequency_cm-1": {"0 to 10": 9, "10 to 20": 17, "20 to 30": 27, "30 to 40": 16, "40 to 50": 11, "50 to 60": 9, "60 to 70": 3, "70 to 80": 3, "80 to 90": 1, "over 90": 4}, "percent_of_heat_by_branch": {"1": 13, "2": 10, "3": 9, "4": 10, "5": 9, "6": 14, "7 to 27": 35}, "modes_that_carry_the_most_heat": [{"branch": 3, "at": "q = (0, 0, 1/3)", "equivalent_wavevectors": 2, "frequency_cm-1": 4, "speed_km_per_s": 1.9, "lifetime_ps": 700, "percent_of_heat": 2.3}, {"branch": 6, "at": "q = (0, 1/11, 1/3)", "equivalent_wavevectors": 6, "frequency_cm-1": 23, "speed_km_per_s": 2.6, "lifetime_ps": 12, "percent_of_heat": 1.5}, {"branch": 6, "at": "q = (1/11, 0, 1/3)", "equivalent_wavevectors": 6, "frequency_cm-1": 23, "speed_km_per_s": 2.6, "lifetime_ps": 11, "percent_of_heat": 1.4}, {"branch": 6, "at": "q = (0, 1/11, 2/3)", "equivalent_wavevectors": 6, "frequency_cm-1": 24, "speed_km_per_s": 2.6, "lifetime_ps": 12, "percent_of_heat": 1.3}, {"branch": 6, "at": "q = (1/11, 0, 2/3)", "equivalent_wavevectors": 6, "frequency_cm-1": 23, "speed_km_per_s": 2.6, "lifetime_ps": 11, "percent_of_heat": 1.1}, {"branch": 5, "at": "q = (1/11, 0, 0)", "equivalent_wavevectors": 6, "frequency_cm-1": 23, "speed_km_per_s": 2.0, "lifetime_ps": 14, "percent_of_heat": 1.1}, {"branch": 6, "at": "q = (0, 1/11, 1)", "equivalent_wavevectors": 6, "frequency_cm-1": 24, "speed_km_per_s": 2.5, "lifetime_ps": 12, "percent_of_heat": 1.0}, {"branch": 1, "at": "q = (0, 1/11, 1)", "equivalent_wavevectors": 6, "frequency_cm-1": 12, "speed_km_per_s": 1.3, "lifetime_ps": 35, "percent_of_heat": 0.8}], "heat_capacity_weighted_anharmonic_linewidth_percent_of_frequency": 6.3, "cubic_forces_at_classical_thermal_displacements_percent_of_harmonic": 24, "four_phonon_percent_of_heat_carrying_phonons_scattering": 11, "tunnelling_percent_of_conductivity": 10}, "ground_state": {"method": "r²SCAN+rVV10", "program": "dft", "energy_above_hull_meV_per_atom": 0, "magnetic_order": "none"}, "notes_on_the_results": {"notes": ["The values by direction aren't settled, since the mesh of phonons is too coarse for them.", "The conductivity would be 12% higher without four-phonon scattering, and 2% lower in the relaxation-time approximation.", "The grains' walls are taken to scatter every phonon. The conductivity in grains includes 0.10 W/(m K) of tunnelling, which was calculated again with the walls' scattering added to the modes' widths.", "Tunnelling isn't calculated again for the mean values without four-phonon scattering and with one isotope of each element, but is held at 0.10 W/(m K).", "By the fitted force constants, the lowest optical mode at Γ is 14 cm⁻¹, moving the atoms mostly perpendicular to c, with 67% of its kinetic energy on I (38% on I2 and 29% on I1) and 33% on Cd (33% on Cd2); and the lowest mode of the waves that double the cell, at q = (0, 0, 3/2), is 8 cm⁻¹, moving the atoms mostly perpendicular to c, with 68% of its kinetic energy on I (44% on I3 and 15% on I2) and 32% on Cd (20% on Cd1 and 11% on Cd2). Under 40 cm⁻¹ the fit can be off by tens of cm⁻¹, and can hide a weak instability. A mode can be low because its atoms are heavy, so these shares needn't show which atom is held most loosely.", "At 300 K its phonons are strongly damped. Heat then also shifts their frequencies, which is left out, and can change the value by a third or more.", "In its harmonic spectrum, by frozen waves, a mode at Γ or on the zone's boundary is too soft, beside the calculation's noise, to be sure of its frequency or that it's real."]}, "run_times": {"this_property": ["Drawing of randomly displaced supercells: 1 s on 4 vCPUs (Intel Xeon).", "r²SCAN+rVV10 single point, 74 runs: from 5 s (36 atoms, 4 k-points) to 38 s (45 atoms, 4 k-points) on 16 vCPUs, summing to 13 min.", "r²SCAN+rVV10 single point, 30 runs: from 15 s to 52 s (both of those: 27 atoms, 6 k-points) on 4 vCPUs, summing to 18 min.", "r²SCAN DFPT permittivity and Born charges with their ground state (9 atoms, 49 k-points, further k-points of its own for the field's response): 43 s on 16 vCPUs (Intel Xeon).", "phono3py and FourPhonon, phonon Boltzmann transport with three-phonon scattering and randomly sampled four-phonon processes, after a fit of force constants to given forces (9 atoms, 1,089 three-phonon q-points): 4.0 min on 16 vCPUs (AMD EPYC).", "Together these used 5.9 vCPU-hours."]}}